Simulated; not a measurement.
{"series": "Quadrupole couplings: oxygen vacancies in amorphous In–Ga–Zn oxide (In:Ga:Zn = 4:1:1)", "what_changes": "the site", "about": "These values are gathered from the members' own records, and the series may have further members that aren't given here. A pair of members is compared in the methods that have both. The methods disagree on it if two put it in opposite orders, each by more than any stated margin, and it's otherwise too close to tell if one is within that margin. Signs are counted likewise. A percentage is null where the mean size is within the margin. Agreement between methods doesn't show that they're right.", "quantities": [{"quantity": "the size of ⁷¹Ga's C_Q at a metal with a share of the trapped electrons at charge 0, in MHz", "methods_and_checks": ["Plane-wave PAW DFT in VASP 6.6.1, with the potentials In_d, Ga_d_GW, Zn, O and H, at 450 eV, in a periodic amorphous cell of about 72 metal atoms, made self-consistent at the one k-point (¼, ¼, ¼). Each run begins with a rough one in PBEsol, which in a charged cell gives a BRMIX warning, as it starts from neutral atoms. Every run is a single point at a structure that r²SCAN relaxed in our DFT code, in a cell that a learned potential had quenched. A defect's structure is a minimum from a search about one site. It needn't be the lowest there, nor its charge the stable one. The cell has one defect for about 100 O, and a uniform background cancels any charge. Its O are matched to the perfect film's by the least movement, which also names any vacant site, and a distance from the defect is from the nearest of that site and its H. r²SCAN and LAK are meta-GGAs, and HSE06 is a screened hybrid. A quadrupole coupling, as NMR sees it, is C_Q = eQV_zz/h, where V_zz is the largest principal value in size of the electric field gradient at the nucleus, with the atoms at rest and no spin. η is that tensor's asymmetry, from 0 to 1, and near 1 the sign of C_Q means little. Q is 2.85783 for ²H, −25.58 for ¹⁷O, 772 for ¹¹⁵In, 107 for ⁷¹Ga and 122 for ⁶⁷Zn, in mb (Pyykkö, Mol. Phys. 116, 1328, 2018), the last good to 8%. The cores are frozen, so their polarisation is left out. The atoms described are any H, any hydroxyl's O, the nearest metal to any H on metal and, where electrons are trapped, the nearby metal or pair of metals whose spheres gain most s electrons in r²SCAN. Beside an H, those must also match the metals that hold the electrons in our DFT code. If that leaves no O or no metal, the most changed one is added, which is that within 4 Å whose 1s level the defect moves most, up or down. In, Ga and Zn count as bonded to O within 2.65, 2.35 and 2.5 Å, and to H within 2.45, 2.2 and 2.25, and H to O within 1.3. Against PySCF's r²SCAN with all electrons in 11 small molecules, the gradients at In, Ga and Zn were on average 10 to 12% too small with the usual potentials, and 2 to 4% with semicore ones, which free the next s and p shells. With either they were about 4% too small at O, and 3% too large at H. In four cells of amorphous InGaZnO₄, semicore potentials raised In's by 10%, Ga's by 9% and Zn's by 4%. No value here is corrected for that. In five defects' cells with the usual potentials, a cutoff of 600 eV or four k-points moved an element's in r²SCAN by under 1% on average. No larger cell was tried, and no second code has repeated a film. Against seven measured couplings of Zn, Ga and O in crystalline oxides and hydroxides, r²SCAN's median miss was 20%, which misses our bar of 15%, LAK's 20% and HSE06's 18%. r²SCAN's were 20 to 26% too small at three Ga, 43% at the one Zn, and up to 17% too large at three O. With semicore potentials, which we tried afterwards, its median miss was 18%. We found none at In or H, or in a film."], "members": [{"member": "cell 1, site 126, Ga 59 (3 O)", "r²SCAN": 15.8, "LAK": 17.0, "HSE06": 16.4}, {"note": "Its form relaxes to another structure in HSE06."}, {"note": "Its form lies over another that a wider search found at its site."}]}, {"quantity": "the size of ¹¹⁵In's C_Q at a metal with a share of the trapped electrons at charge 0, in MHz", "methods_and_checks": ["Plane-wave PAW DFT in VASP 6.6.1, with the potentials In_d, Ga_d_GW, Zn, O and H, at 450 eV, in a periodic amorphous cell of about 72 metal atoms, made self-consistent at the one k-point (¼, ¼, ¼). Each run begins with a rough one in PBEsol, which in a charged cell gives a BRMIX warning, as it starts from neutral atoms. Every run is a single point at a structure that r²SCAN relaxed in our DFT code, in a cell that a learned potential had quenched. A defect's structure is a minimum from a search about one site. It needn't be the lowest there, nor its charge the stable one. The cell has one defect for about 100 O, and a uniform background cancels any charge. Its O are matched to the perfect film's by the least movement, which also names any vacant site, and a distance from the defect is from the nearest of that site and its H. r²SCAN and LAK are meta-GGAs, and HSE06 is a screened hybrid. A quadrupole coupling, as NMR sees it, is C_Q = eQV_zz/h, where V_zz is the largest principal value in size of the electric field gradient at the nucleus, with the atoms at rest and no spin. η is that tensor's asymmetry, from 0 to 1, and near 1 the sign of C_Q means little. Q is 2.85783 for ²H, −25.58 for ¹⁷O, 772 for ¹¹⁵In, 107 for ⁷¹Ga and 122 for ⁶⁷Zn, in mb (Pyykkö, Mol. Phys. 116, 1328, 2018), the last good to 8%. The cores are frozen, so their polarisation is left out. The atoms described are any H, any hydroxyl's O, the nearest metal to any H on metal and, where electrons are trapped, the nearby metal or pair of metals whose spheres gain most s electrons in r²SCAN. Beside an H, those must also match the metals that hold the electrons in our DFT code. If that leaves no O or no metal, the most changed one is added, which is that within 4 Å whose 1s level the defect moves most, up or down. In, Ga and Zn count as bonded to O within 2.65, 2.35 and 2.5 Å, and to H within 2.45, 2.2 and 2.25, and H to O within 1.3. Against PySCF's r²SCAN with all electrons in 11 small molecules, the gradients at In, Ga and Zn were on average 10 to 12% too small with the usual potentials, and 2 to 4% with semicore ones, which free the next s and p shells. With either they were about 4% too small at O, and 3% too large at H. In four cells of amorphous InGaZnO₄, semicore potentials raised In's by 10%, Ga's by 9% and Zn's by 4%. No value here is corrected for that. In five defects' cells with the usual potentials, a cutoff of 600 eV or four k-points moved an element's in r²SCAN by under 1% on average. No larger cell was tried, and no second code has repeated a film. Against seven measured couplings of Zn, Ga and O in crystalline oxides and hydroxides, r²SCAN's median miss was 20%, which misses our bar of 15%, LAK's 20% and HSE06's 18%. r²SCAN's were 20 to 26% too small at three Ga, 43% at the one Zn, and up to 17% too large at three O. With semicore potentials, which we tried afterwards, its median miss was 18%. We found none at In or H, or in a film."], "members": [{"member": "cell 1, site 126, In 27 (4 O)", "r²SCAN": 277.0, "LAK": 286.0, "HSE06": 296.0}, {"member": "cell 1, site 98, In 0 (4 O)", "note": "Its form relaxes to another structure in HSE06."}, {"member": "cell 1, site 98, In 19 (3 O)", "note": "Its form relaxes to another structure in HSE06."}, {"member": "cell 1, site 98, from a later search, In 0 (4 O)", "note": "Its form is shallow in r²SCAN, and may ionise in a larger cell."}, {"member": "cell 1, site 98, from a later search, In 7 (4 O)", "note": "Its form is shallow in r²SCAN, and may ionise in a larger cell."}, {"member": "cell 2, site 130, In 37 (5 O)", "note": "Its form is shallow in r²SCAN, and may ionise in a larger cell.", "r²SCAN": 105.0, "LAK": 112.0, "HSE06": 116.0}, {"note": "Its form leaves a lasting rearrangement of the film.", "r²SCAN": 285.0, "LAK": 296.0}, {"note": "Its form leaves a lasting rearrangement of the film.", "r²SCAN": 204.0, "LAK": 213.0, "HSE06": 218.0}, {"note": "Its form is shallow in r²SCAN, and may ionise in a larger cell.", "r²SCAN": 192.0}, {"note": "Its form is shallow in r²SCAN, and may ionise in a larger cell.", "r²SCAN": 287.0, "LAK": 280.0, "HSE06": 303.0}, {"member": "cell 4, site 133, In 9 (4 O)", "note": "Its form is shallow in r²SCAN, and may ionise in a larger cell.", "r²SCAN": 211.0, "LAK": 215.0}, {"r²SCAN": 290.0}, {"r²SCAN": 327.0, "LAK": 329.0, "HSE06": 349.0}, {"member": "cell 4, site 98, In 22 (4 O)", "note": "Its form is shallow in r²SCAN, and may ionise in a larger cell.", "r²SCAN": 159.0, "LAK": 169.0, "HSE06": 172.0}, {"member": "cell 4, site 98, In 37 (5 O)", "note": "Its form is shallow in r²SCAN, and may ionise in a larger cell.", "LAK": 260.0, "HSE06": 274.0}, {"member": "cell 5, site 103, In 29 (5 O)", "note": "Its form leaves a lasting rearrangement of the film.", "r²SCAN": 204.0, "LAK": 198.0, "HSE06": 216.0}, {"member": "cell 5, site 103, In 47 (4 O)", "note": "Its form leaves a lasting rearrangement of the film.", "r²SCAN": 274.0, "LAK": 274.0, "HSE06": 290.0}, {"r²SCAN": 157.0, "HSE06": 169.0}, {"r²SCAN": 169.0, "LAK": 180.0, "HSE06": 180.0}, {"r²SCAN": 203.0, "LAK": 206.0, "HSE06": 216.0}, {"member": "cell 6, site 143, In 1 (3 O)", "r²SCAN": 421.0, "LAK": 421.0, "HSE06": 437.0}, {"note": "Its form is shallow in r²SCAN, and may ionise in a larger cell.", "r²SCAN": 228.0, "LAK": 233.0, "HSE06": 241.0}, {"note": "Its form is shallow in r²SCAN, and may ionise in a larger cell.", "r²SCAN": 224.0, "LAK": 223.0, "HSE06": 233.0}, {"member": "cell 6, site 173, In 29 (4 O)", "r²SCAN": 360.0, "LAK": 367.0, "HSE06": 380.0}, {"member": "cell 6, site 173, In 42 (4 O)", "LAK": 152.0, "HSE06": 174.0}, {"member": "cell 6, site 86, In 13 (4 O)", "r²SCAN": 283.0, "LAK": 298.0}, {"member": "cell 6, site 86, In 46 (4 O)", "LAK": 232.0, "HSE06": 241.0}, {"member": "cell 7, site 106, In 16 (3 O)", "note": "Its form leaves a lasting rearrangement of the film.", "r²SCAN": 451.0, "LAK": 460.0, "HSE06": 479.0}, {"member": "cell 7, site 106, In 19 (4 O)", "note": "Its form leaves a lasting rearrangement of the film.", "r²SCAN": 261.0, "LAK": 265.0, "HSE06": 272.0}, {"member": "cell 7, site 130, In 22 (4 O)", "r²SCAN": 132.0, "LAK": 119.0, "HSE06": 138.0}, {"member": "cell 7, site 130, In 4 (4 O)", "r²SCAN": 186.0, "LAK": 204.0, "HSE06": 201.0}, {"member": "cell 7, site 169, In 1 (5 O)", "r²SCAN": 82.0, "LAK": 90.0, "HSE06": 89.0}, {"member": "cell 7, site 169, In 45 (3 O)", "r²SCAN": 333.0, "LAK": 343.0, "HSE06": 355.0}]}, {"quantity": "the size of ¹¹⁵In's C_Q at the most changed metal within 4 Å at charge +2, in MHz", "methods_and_checks": ["Plane-wave PAW DFT in VASP 6.6.1, with the potentials In_d, Ga_d_GW, Zn, O and H, at 450 eV, in a periodic amorphous cell of about 72 metal atoms, made self-consistent at the one k-point (¼, ¼, ¼). Each run begins with a rough one in PBEsol, which in a charged cell gives a BRMIX warning, as it starts from neutral atoms. Every run is a single point at a structure that r²SCAN relaxed in our DFT code, in a cell that a learned potential had quenched. A defect's structure is a minimum from a search about one site. It needn't be the lowest there, nor its charge the stable one. The cell has one defect for about 100 O, and a uniform background cancels any charge. Its O are matched to the perfect film's by the least movement, which also names any vacant site, and a distance from the defect is from the nearest of that site and its H. r²SCAN and LAK are meta-GGAs, and HSE06 is a screened hybrid. A quadrupole coupling, as NMR sees it, is C_Q = eQV_zz/h, where V_zz is the largest principal value in size of the electric field gradient at the nucleus, with the atoms at rest and no spin. η is that tensor's asymmetry, from 0 to 1, and near 1 the sign of C_Q means little. Q is 2.85783 for ²H, −25.58 for ¹⁷O, 772 for ¹¹⁵In, 107 for ⁷¹Ga and 122 for ⁶⁷Zn, in mb (Pyykkö, Mol. Phys. 116, 1328, 2018), the last good to 8%. The cores are frozen, so their polarisation is left out. The atoms described are any H, any hydroxyl's O, the nearest metal to any H on metal and, where electrons are trapped, the nearby metal or pair of metals whose spheres gain most s electrons in r²SCAN. Beside an H, those must also match the metals that hold the electrons in our DFT code. If that leaves no O or no metal, the most changed one is added, which is that within 4 Å whose 1s level the defect moves most, up or down. In, Ga and Zn count as bonded to O within 2.65, 2.35 and 2.5 Å, and to H within 2.45, 2.2 and 2.25, and H to O within 1.3. Against PySCF's r²SCAN with all electrons in 11 small molecules, the gradients at In, Ga and Zn were on average 10 to 12% too small with the usual potentials, and 2 to 4% with semicore ones, which free the next s and p shells. With either they were about 4% too small at O, and 3% too large at H. In four cells of amorphous InGaZnO₄, semicore potentials raised In's by 10%, Ga's by 9% and Zn's by 4%. No value here is corrected for that. In five defects' cells with the usual potentials, a cutoff of 600 eV or four k-points moved an element's in r²SCAN by under 1% on average. No larger cell was tried, and no second code has repeated a film. Against seven measured couplings of Zn, Ga and O in crystalline oxides and hydroxides, r²SCAN's median miss was 20%, which misses our bar of 15%, LAK's 20% and HSE06's 18%. r²SCAN's were 20 to 26% too small at three Ga, 43% at the one Zn, and up to 17% too large at three O. With semicore potentials, which we tried afterwards, its median miss was 18%. We found none at In or H, or in a film."], "members": [{"member": "cell 1, site 126, In 27 (5 O)", "note": "Its form leaves a lasting rearrangement of the film.", "r²SCAN": 386.0, "LAK": 382.0, "HSE06": 413.0}, {"note": "Its form leaves a lasting rearrangement of the film. Its form lies over another that a wider search found at its site.", "LAK": 215.0, "HSE06": 234.0}, {"r²SCAN": 366.0, "LAK": 363.0, "HSE06": 388.0}, {"member": "cell 1, site 98, In 39 (5 O)", "note": "Its form leaves a lasting rearrangement of the film.", "r²SCAN": 93.0, "LAK": 92.0, "HSE06": 99.0}, {"member": "cell 2, site 130, In 16 (5 O)", "note": "Its form leaves a lasting rearrangement of the film.", "r²SCAN": 228.0, "LAK": 225.0, "HSE06": 243.0}, {"note": "Its form leaves a lasting rearrangement of the film. Its form lies over another that a wider search found at its site.", "r²SCAN": 209.0, "LAK": 206.0, "HSE06": 223.0}, {"note": "Its form leaves a lasting rearrangement of the film.", "r²SCAN": 220.0, "LAK": 219.0, "HSE06": 231.0}, {"member": "cell 2, site 171, In 47 (5 O)", "LAK": 222.0, "HSE06": 237.0}, {"r²SCAN": 350.0, "LAK": 345.0, "HSE06": 370.0}, {"r²SCAN": 142.0}, {"member": "cell 3, site 166, In 20 (5 O)", "note": "Its form leaves a lasting rearrangement of the film.", "r²SCAN": 290.0, "LAK": 288.0, "HSE06": 305.0}, {"member": "cell 3, site 84, In 10 (5 O)", "note": "Its form leaves a lasting rearrangement of the film.", "LAK": 127.0, "HSE06": 138.0}, {"member": "cell 4, site 133, In 16 (5 O)", "r²SCAN": 227.0, "LAK": 223.0, "HSE06": 242.0}, {"r²SCAN": 204.0, "LAK": 201.0, "HSE06": 222.0}, {"note": "Its form leaves a lasting rearrangement of the film."}, {"HSE06": 179.0}, {"member": "cell 6, site 173, In 29 (5 O)", "HSE06": 327.0}, {"member": "cell 6, site 86, In 15 (5 O)", "note": "Its form leaves a lasting rearrangement of the film."}, {"member": "cell 7, site 106, In 19 (5 O)", "note": "Its form leaves a lasting rearrangement of the film.", "r²SCAN": 277.0, "LAK": 273.0}, {"member": "cell 7, site 130, In 24 (5 O)", "note": "Its form leaves a lasting rearrangement of the film. Its form lies over another that a wider search found at its site.", "r²SCAN": 318.0, "LAK": 317.0, "HSE06": 336.0}, {"member": "cell 7, site 130, from a later search, In 26 (4 O)", "r²SCAN": 200.0, "LAK": 197.0, "HSE06": 212.0}, {"member": "cell 7, site 169, In 1 (5 O)", "r²SCAN": 177.0, "LAK": 176.0, "HSE06": 186.0}]}, {"quantity": "the size of ¹⁷O's C_Q at the most changed O within 4 Å at charge 0, in MHz", "methods_and_checks": ["Plane-wave PAW DFT in VASP 6.6.1, with the potentials In_d, Ga_d_GW, Zn, O and H, at 450 eV, in a periodic amorphous cell of about 72 metal atoms, made self-consistent at the one k-point (¼, ¼, ¼). Each run begins with a rough one in PBEsol, which in a charged cell gives a BRMIX warning, as it starts from neutral atoms. Every run is a single point at a structure that r²SCAN relaxed in our DFT code, in a cell that a learned potential had quenched. A defect's structure is a minimum from a search about one site. It needn't be the lowest there, nor its charge the stable one. The cell has one defect for about 100 O, and a uniform background cancels any charge. Its O are matched to the perfect film's by the least movement, which also names any vacant site, and a distance from the defect is from the nearest of that site and its H. r²SCAN and LAK are meta-GGAs, and HSE06 is a screened hybrid. A quadrupole coupling, as NMR sees it, is C_Q = eQV_zz/h, where V_zz is the largest principal value in size of the electric field gradient at the nucleus, with the atoms at rest and no spin. η is that tensor's asymmetry, from 0 to 1, and near 1 the sign of C_Q means little. Q is 2.85783 for ²H, −25.58 for ¹⁷O, 772 for ¹¹⁵In, 107 for ⁷¹Ga and 122 for ⁶⁷Zn, in mb (Pyykkö, Mol. Phys. 116, 1328, 2018), the last good to 8%. The cores are frozen, so their polarisation is left out. The atoms described are any H, any hydroxyl's O, the nearest metal to any H on metal and, where electrons are trapped, the nearby metal or pair of metals whose spheres gain most s electrons in r²SCAN. Beside an H, those must also match the metals that hold the electrons in our DFT code. If that leaves no O or no metal, the most changed one is added, which is that within 4 Å whose 1s level the defect moves most, up or down. In, Ga and Zn count as bonded to O within 2.65, 2.35 and 2.5 Å, and to H within 2.45, 2.2 and 2.25, and H to O within 1.3. Against PySCF's r²SCAN with all electrons in 11 small molecules, the gradients at In, Ga and Zn were on average 10 to 12% too small with the usual potentials, and 2 to 4% with semicore ones, which free the next s and p shells. With either they were about 4% too small at O, and 3% too large at H. In four cells of amorphous InGaZnO₄, semicore potentials raised In's by 10%, Ga's by 9% and Zn's by 4%. No value here is corrected for that. In five defects' cells with the usual potentials, a cutoff of 600 eV or four k-points moved an element's in r²SCAN by under 1% on average. No larger cell was tried, and no second code has repeated a film. Against seven measured couplings of Zn, Ga and O in crystalline oxides and hydroxides, r²SCAN's median miss was 20%, which misses our bar of 15%, LAK's 20% and HSE06's 18%. r²SCAN's were 20 to 26% too small at three Ga, 43% at the one Zn, and up to 17% too large at three O. With semicore potentials, which we tried afterwards, its median miss was 18%. We found none at In or H, or in a film."], "members": [{"member": "cell 1, site 126, O 109 (InGaZn2)", "r²SCAN": 3.18, "LAK": 3.08, "HSE06": 3.28}, {"note": "Its form relaxes to another structure in HSE06.", "r²SCAN": 4.52, "LAK": 4.15, "HSE06": 4.78}, {"r²SCAN": 2.79, "LAK": 2.67, "HSE06": 2.85}, {"member": "cell 1, site 98, O 98 (In4)", "note": "Its form relaxes to another structure in HSE06.", "r²SCAN": 0.96, "LAK": 0.99, "HSE06": 1.13}, {"note": "Its form is shallow in r²SCAN, and may ionise in a larger cell."}, {"note": "Its form is shallow in r²SCAN, and may ionise in a larger cell.", "r²SCAN": 4.74, "LAK": 4.39, "HSE06": 4.99}, {"r²SCAN": 2.45, "LAK": 2.24, "HSE06": 2.64}, {"note": "Its form leaves a lasting rearrangement of the film.", "r²SCAN": 2.51, "LAK": 2.37, "HSE06": 2.7}, {"note": "Its form is shallow in r²SCAN, and may ionise in a larger cell.", "r²SCAN": 4.97, "LAK": 4.58, "HSE06": 5.14}, {"member": "cell 4, site 133, O 100 (In3Zn)", "note": "Its form is shallow in r²SCAN, and may ionise in a larger cell.", "r²SCAN": 4.11, "LAK": 3.84, "HSE06": 4.26}, {"r²SCAN": 5.78, "LAK": 5.47, "HSE06": 5.94}, {"r²SCAN": 1.74, "LAK": 1.61, "HSE06": 1.89}, {"member": "cell 4, site 98, O 102 (In2Ga)", "note": "Its form is shallow in r²SCAN, and may ionise in a larger cell.", "r²SCAN": 4.74, "LAK": 4.46, "HSE06": 5.0}, {"member": "cell 5, site 103, O 92 (In3Zn)", "note": "Its form leaves a lasting rearrangement of the film.", "r²SCAN": 3.08, "LAK": 2.88, "HSE06": 3.18}, {"r²SCAN": 4.8, "LAK": 4.35, "HSE06": 5.1}, {"r²SCAN": 2.98, "LAK": 2.8, "HSE06": 3.08}, {"member": "cell 6, site 143, O 78 (In4)", "r²SCAN": 2.84, "LAK": 2.67, "HSE06": 2.95}, {"note": "Its form is shallow in r²SCAN, and may ionise in a larger cell.", "r²SCAN": 5.11, "LAK": 4.69, "HSE06": 5.44}, {"member": "cell 6, site 173, O 114 (In2Ga)", "r²SCAN": 5.83, "LAK": 5.44, "HSE06": 6.06}, {"member": "cell 6, site 86, O 73 (In2Zn)", "r²SCAN": 4.86, "LAK": 4.45, "HSE06": 5.14}, {"member": "cell 7, site 106, O 74 (In2GaZn)", "note": "Its form leaves a lasting rearrangement of the film.", "r²SCAN": 2.1, "LAK": 2.04, "HSE06": 2.08}, {"member": "cell 7, site 130, O 138 (In4)", "r²SCAN": 2.55, "LAK": 2.3, "HSE06": 2.72}, {"note": "Its form lies over another that a wider search found at its site.", "r²SCAN": 2.14, "LAK": 2.01, "HSE06": 2.28}, {"r²SCAN": 2.61, "LAK": 2.46, "HSE06": 2.76}, {"r²SCAN": 5.97, "LAK": 5.57, "HSE06": 6.22}]}, {"quantity": "the size of ¹⁷O's C_Q at the most changed O within 4 Å at charge +2, in MHz", "methods_and_checks": ["Plane-wave PAW DFT in VASP 6.6.1, with the potentials In_d, Ga_d_GW, Zn, O and H, at 450 eV, in a periodic amorphous cell of about 72 metal atoms, made self-consistent at the one k-point (¼, ¼, ¼). Each run begins with a rough one in PBEsol, which in a charged cell gives a BRMIX warning, as it starts from neutral atoms. Every run is a single point at a structure that r²SCAN relaxed in our DFT code, in a cell that a learned potential had quenched. A defect's structure is a minimum from a search about one site. It needn't be the lowest there, nor its charge the stable one. The cell has one defect for about 100 O, and a uniform background cancels any charge. Its O are matched to the perfect film's by the least movement, which also names any vacant site, and a distance from the defect is from the nearest of that site and its H. r²SCAN and LAK are meta-GGAs, and HSE06 is a screened hybrid. A quadrupole coupling, as NMR sees it, is C_Q = eQV_zz/h, where V_zz is the largest principal value in size of the electric field gradient at the nucleus, with the atoms at rest and no spin. η is that tensor's asymmetry, from 0 to 1, and near 1 the sign of C_Q means little. Q is 2.85783 for ²H, −25.58 for ¹⁷O, 772 for ¹¹⁵In, 107 for ⁷¹Ga and 122 for ⁶⁷Zn, in mb (Pyykkö, Mol. Phys. 116, 1328, 2018), the last good to 8%. The cores are frozen, so their polarisation is left out. The atoms described are any H, any hydroxyl's O, the nearest metal to any H on metal and, where electrons are trapped, the nearby metal or pair of metals whose spheres gain most s electrons in r²SCAN. Beside an H, those must also match the metals that hold the electrons in our DFT code. If that leaves no O or no metal, the most changed one is added, which is that within 4 Å whose 1s level the defect moves most, up or down. In, Ga and Zn count as bonded to O within 2.65, 2.35 and 2.5 Å, and to H within 2.45, 2.2 and 2.25, and H to O within 1.3. Against PySCF's r²SCAN with all electrons in 11 small molecules, the gradients at In, Ga and Zn were on average 10 to 12% too small with the usual potentials, and 2 to 4% with semicore ones, which free the next s and p shells. With either they were about 4% too small at O, and 3% too large at H. In four cells of amorphous InGaZnO₄, semicore potentials raised In's by 10%, Ga's by 9% and Zn's by 4%. No value here is corrected for that. In five defects' cells with the usual potentials, a cutoff of 600 eV or four k-points moved an element's in r²SCAN by under 1% on average. No larger cell was tried, and no second code has repeated a film. Against seven measured couplings of Zn, Ga and O in crystalline oxides and hydroxides, r²SCAN's median miss was 20%, which misses our bar of 15%, LAK's 20% and HSE06's 18%. r²SCAN's were 20 to 26% too small at three Ga, 43% at the one Zn, and up to 17% too large at three O. With semicore potentials, which we tried afterwards, its median miss was 18%. We found none at In or H, or in a film."], "members": [{"member": "cell 1, site 126, O 109 (InGaZn2)", "note": "Its form leaves a lasting rearrangement of the film.", "r²SCAN": 2.75, "LAK": 2.7, "HSE06": 2.91}, {"note": "Its form leaves a lasting rearrangement of the film. Its form lies over another that a wider search found at its site.", "r²SCAN": 3.08, "LAK": 2.86}, {"r²SCAN": 2.06, "LAK": 1.98, "HSE06": 2.1}, {"r²SCAN": 4.33, "LAK": 4.07, "HSE06": 4.51}, {"member": "cell 1, site 98, O 105 (In3)", "note": "Its form leaves a lasting rearrangement of the film.", "r²SCAN": 6.35, "LAK": 5.9, "HSE06": 6.64}, {"member": "cell 2, site 130, O 95 (In4)", "note": "Its form leaves a lasting rearrangement of the film.", "r²SCAN": 2.88, "LAK": 2.77, "HSE06": 2.96}, {"note": "Its form leaves a lasting rearrangement of the film. Its form lies over another that a wider search found at its site.", "r²SCAN": 2.64, "LAK": 2.51, "HSE06": 2.71}, {"note": "Its form leaves a lasting rearrangement of the film.", "r²SCAN": 0.98, "LAK": 0.89, "HSE06": 1.06}, {"r²SCAN": 4.51, "LAK": 4.16, "HSE06": 4.76}, {"member": "cell 2, site 171, O 93 (In3Ga)", "r²SCAN": 3.4, "LAK": 3.22}, {"r²SCAN": 5.65, "LAK": 5.33, "HSE06": 5.9}, {"r²SCAN": 5.29, "HSE06": 5.53}, {"member": "cell 3, site 166, O 121 (In2GaZn)", "note": "Its form leaves a lasting rearrangement of the film.", "r²SCAN": 1.89, "LAK": 1.82, "HSE06": 1.89}, {"member": "cell 3, site 84, O 146 (In2Ga)", "note": "Its form leaves a lasting rearrangement of the film.", "r²SCAN": 5.93, "LAK": 5.55, "HSE06": 6.14}, {"member": "cell 4, site 133, O 78 (InGaZn)", "r²SCAN": 4.99, "LAK": 4.59, "HSE06": 5.3}, {"r²SCAN": 3.88, "LAK": 3.66, "HSE06": 4.1}, {"note": "Its form leaves a lasting rearrangement of the film."}, {"member": "cell 4, site 98, O 103 (In2Ga)", "r²SCAN": 4.47, "LAK": 4.15, "HSE06": 4.73}, {"r²SCAN": 2.23, "LAK": 2.08, "HSE06": 2.35}, {"r²SCAN": 5.56, "LAK": 5.09, "HSE06": 5.86}, {"member": "cell 5, site 157, O 126 (In2GaZn)", "r²SCAN": 2.27, "HSE06": 2.44}, {"note": "Its form lies over another that a wider search found at its site.", "r²SCAN": 1.74, "LAK": 1.52, "HSE06": 1.91}, {"member": "cell 6, site 143, O 147 (In3Zn)", "note": "Its form leaves a lasting rearrangement of the film.", "r²SCAN": 2.25, "LAK": 2.15, "HSE06": 2.28}, {"r²SCAN": 4.82, "LAK": 4.4, "HSE06": 5.13}, {"member": "cell 6, site 173, O 114 (In2Ga)", "r²SCAN": 5.41, "LAK": 5.09, "HSE06": 5.58}, {"note": "Its form leaves a lasting rearrangement of the film."}, {"member": "cell 7, site 106, O 135 (In4)", "note": "Its form leaves a lasting rearrangement of the film.", "r²SCAN": 1.53, "LAK": 1.49, "HSE06": 1.55}, {"member": "cell 7, site 130, O 75 (In2Zn)", "note": "Its form leaves a lasting rearrangement of the film. Its form lies over another that a wider search found at its site.", "r²SCAN": 3.78, "LAK": 3.5, "HSE06": 4.1}, {"member": "cell 7, site 130, from a later search, O 138 (In4)", "LAK": 1.96, "HSE06": 2.18}, {"note": "Its form leaves a lasting rearrangement of the film. Its form lies over another that a wider search found at its site.", "r²SCAN": 5.77, "LAK": 5.3, "HSE06": 6.05}, {"r²SCAN": 3.58, "LAK": 3.3, "HSE06": 3.82}]}, {"quantity": "the size of ⁶⁷Zn's C_Q at the most changed metal within 4 Å at charge +2, in MHz", "methods_and_checks": ["Plane-wave PAW DFT in VASP 6.6.1, with the potentials In_d, Ga_d_GW, Zn, O and H, at 450 eV, in a periodic amorphous cell of about 72 metal atoms, made self-consistent at the one k-point (¼, ¼, ¼). Each run begins with a rough one in PBEsol, which in a charged cell gives a BRMIX warning, as it starts from neutral atoms. Every run is a single point at a structure that r²SCAN relaxed in our DFT code, in a cell that a learned potential had quenched. A defect's structure is a minimum from a search about one site. It needn't be the lowest there, nor its charge the stable one. The cell has one defect for about 100 O, and a uniform background cancels any charge. Its O are matched to the perfect film's by the least movement, which also names any vacant site, and a distance from the defect is from the nearest of that site and its H. r²SCAN and LAK are meta-GGAs, and HSE06 is a screened hybrid. A quadrupole coupling, as NMR sees it, is C_Q = eQV_zz/h, where V_zz is the largest principal value in size of the electric field gradient at the nucleus, with the atoms at rest and no spin. η is that tensor's asymmetry, from 0 to 1, and near 1 the sign of C_Q means little. Q is 2.85783 for ²H, −25.58 for ¹⁷O, 772 for ¹¹⁵In, 107 for ⁷¹Ga and 122 for ⁶⁷Zn, in mb (Pyykkö, Mol. Phys. 116, 1328, 2018), the last good to 8%. The cores are frozen, so their polarisation is left out. The atoms described are any H, any hydroxyl's O, the nearest metal to any H on metal and, where electrons are trapped, the nearby metal or pair of metals whose spheres gain most s electrons in r²SCAN. Beside an H, those must also match the metals that hold the electrons in our DFT code. If that leaves no O or no metal, the most changed one is added, which is that within 4 Å whose 1s level the defect moves most, up or down. In, Ga and Zn count as bonded to O within 2.65, 2.35 and 2.5 Å, and to H within 2.45, 2.2 and 2.25, and H to O within 1.3. Against PySCF's r²SCAN with all electrons in 11 small molecules, the gradients at In, Ga and Zn were on average 10 to 12% too small with the usual potentials, and 2 to 4% with semicore ones, which free the next s and p shells. With either they were about 4% too small at O, and 3% too large at H. In four cells of amorphous InGaZnO₄, semicore potentials raised In's by 10%, Ga's by 9% and Zn's by 4%. No value here is corrected for that. In five defects' cells with the usual potentials, a cutoff of 600 eV or four k-points moved an element's in r²SCAN by under 1% on average. No larger cell was tried, and no second code has repeated a film. Against seven measured couplings of Zn, Ga and O in crystalline oxides and hydroxides, r²SCAN's median miss was 20%, which misses our bar of 15%, LAK's 20% and HSE06's 18%. r²SCAN's were 20 to 26% too small at three Ga, 43% at the one Zn, and up to 17% too large at three O. With semicore potentials, which we tried afterwards, its median miss was 18%. We found none at In or H, or in a film."], "members": [{"r²SCAN": 36.7, "LAK": 37.6, "HSE06": 37.0}, {"member": "cell 4, site 98, Zn 62 (3 O)", "r²SCAN": 48.5, "LAK": 49.3, "HSE06": 49.1}, {"member": "cell 5, site 103, Zn 71 (4 O)", "r²SCAN": 20.9, "LAK": 21.2}, {"member": "cell 5, site 157, Zn 71 (4 O)", "r²SCAN": 30.8, "LAK": 31.4, "HSE06": 31.2}, {"note": "Its form lies over another that a wider search found at its site.", "r²SCAN": 52.3, "LAK": 53.2, "HSE06": 53.5}, {"member": "cell 6, site 143, Zn 65 (4 O)", "note": "Its form leaves a lasting rearrangement of the film.", "r²SCAN": 17.2, "LAK": 17.6, "HSE06": 17.4}, {"note": "Its form leaves a lasting rearrangement of the film. Its form lies over another that a wider search found at its site.", "LAK": 21.1, "HSE06": 21.8}]}, {"quantity": "the size of ⁷¹Ga's C_Q at the most changed metal within 4 Å at charge +2, in MHz", "methods_and_checks": ["Plane-wave PAW DFT in VASP 6.6.1, with the potentials In_d, Ga_d_GW, Zn, O and H, at 450 eV, in a periodic amorphous cell of about 72 metal atoms, made self-consistent at the one k-point (¼, ¼, ¼). Each run begins with a rough one in PBEsol, which in a charged cell gives a BRMIX warning, as it starts from neutral atoms. Every run is a single point at a structure that r²SCAN relaxed in our DFT code, in a cell that a learned potential had quenched. A defect's structure is a minimum from a search about one site. It needn't be the lowest there, nor its charge the stable one. The cell has one defect for about 100 O, and a uniform background cancels any charge. Its O are matched to the perfect film's by the least movement, which also names any vacant site, and a distance from the defect is from the nearest of that site and its H. r²SCAN and LAK are meta-GGAs, and HSE06 is a screened hybrid. A quadrupole coupling, as NMR sees it, is C_Q = eQV_zz/h, where V_zz is the largest principal value in size of the electric field gradient at the nucleus, with the atoms at rest and no spin. η is that tensor's asymmetry, from 0 to 1, and near 1 the sign of C_Q means little. Q is 2.85783 for ²H, −25.58 for ¹⁷O, 772 for ¹¹⁵In, 107 for ⁷¹Ga and 122 for ⁶⁷Zn, in mb (Pyykkö, Mol. Phys. 116, 1328, 2018), the last good to 8%. The cores are frozen, so their polarisation is left out. The atoms described are any H, any hydroxyl's O, the nearest metal to any H on metal and, where electrons are trapped, the nearby metal or pair of metals whose spheres gain most s electrons in r²SCAN. Beside an H, those must also match the metals that hold the electrons in our DFT code. If that leaves no O or no metal, the most changed one is added, which is that within 4 Å whose 1s level the defect moves most, up or down. In, Ga and Zn count as bonded to O within 2.65, 2.35 and 2.5 Å, and to H within 2.45, 2.2 and 2.25, and H to O within 1.3. Against PySCF's r²SCAN with all electrons in 11 small molecules, the gradients at In, Ga and Zn were on average 10 to 12% too small with the usual potentials, and 2 to 4% with semicore ones, which free the next s and p shells. With either they were about 4% too small at O, and 3% too large at H. In four cells of amorphous InGaZnO₄, semicore potentials raised In's by 10%, Ga's by 9% and Zn's by 4%. No value here is corrected for that. In five defects' cells with the usual potentials, a cutoff of 600 eV or four k-points moved an element's in r²SCAN by under 1% on average. No larger cell was tried, and no second code has repeated a film. Against seven measured couplings of Zn, Ga and O in crystalline oxides and hydroxides, r²SCAN's median miss was 20%, which misses our bar of 15%, LAK's 20% and HSE06's 18%. r²SCAN's were 20 to 26% too small at three Ga, 43% at the one Zn, and up to 17% too large at three O. With semicore potentials, which we tried afterwards, its median miss was 18%. We found none at In or H, or in a film."], "members": [{"LAK": 31.1, "HSE06": 32.3}, {"r²SCAN": 24.0, "LAK": 24.2, "HSE06": 25.1}]}]}